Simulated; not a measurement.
{"step": "MoO2F* → MoO2* + F*", "covered_by": "C*, 8 in the cell, or 7.1 a nm²", "face": "Mo(110)", "about": "Part of a network of reactions for the thermal atomic layer deposition of Mo on itself. The slab was cut from the crystal at rev-vdW-DF2's lattice (a = 3.149 Å), and is 6.7 Å thick, with its lowest 50% of atoms held. In rev-vdW-DF2's tests of this slab with Cl, CO and an adatom, a finer k-mesh than the energies' moved an energy of adsorption by up to 0.03 eV (1.5%), a wider cell (where the site was the same) by 0.02 eV (0.8%), and more held layers by 0.02 eV (0.9%), where the percentages are of those energies' mean size. ", "method": "Plane-wave PAW DFT in our DFT code. rev-vdW-DF2 made the structures and vibrations, from starts that learned potentials proposed, and r²SCAN+rVV10, optB88-vdW and RPBE are single points on those structures. optB88-vdW is close kin to rev-vdW-DF2, so their agreement shows little. RPBE has no dispersion, so it binds large fragments too weakly, to the slab and to each other. A star marks what is adsorbed. Energies are electronic, with no zero-point energy unless they say so. PET-MAD ran with D3 dispersion. The slab is Mo64, with its lowest 32 atoms held, in a cell of 1.12 nm² by 25 Å, with a dipole correction. Its k-mesh is 2×2 shifted for structures and 3×3 for energies, which are extrapolated from a Gaussian smearing of 0.2 eV. Each energy had a search for lower electronic states. rev-vdW-DF2's also tested for a magnet, and the other methods have spin only where it found one. In a bond or a structure the slab's atoms are marked (s) and the layer's (l), and z is from the slab's highest atom under the layer alone. Atoms count as bonded within 1.22 times the sum of their covalent radii plus 0.1 Å, and hollows of different stacking aren't told apart. Wavenumbers are with the slab held still, so by the reduced mass the stretch of a bond to one of its atoms is too low, by up to about half where that atom is much the lighter. The layer is held still too, so the stretch of a heavy atom's bond to one of its light atoms can be several times too low. The layer's copies are spectators, and whatever the equation names is added to them. Every structure has that same count, which stay whole on the slab but are arranged anew, and its energy is taken against the layer alone, as its own search arranged it, which needn't be the lowest way. What is added can squeeze the spectators into the rest of a small cell, which can cost more than on a wide face at this coverage. Only a metal atom that is added, bare or in a complex, may bond to spectators, and not if one of its ligands is their like. Any other bond to one counts as another species, and so as another step. Whether such a layer would form, or last at a process's temperature, isn't tested here. Each reactant and product is at its lowest found, in a cell of its own with the whole layer.", "the_layer_alone_in_rev-vdW-DF2": {"copies_by_their_bonds": {"C to 4 Mo": 4, "C to 5 Mo": 3, "C to 3 Mo": 1}, "it_rebuilds_the_face": "It moves atoms of the slab by up to about 1.6 Å."}, "search": "The learned potential PET-MAD began 18 scans and 40 guesses with the bonds half made, tried tops in 64 further arrangements of the spectators, and refined the lowest. DFT tried 3 of its lowest paths, and a lower one may exist. Moves between sites, of the spectators too, are taken to be faster than the step.", "known_errors": ["Against 15 barriers of small molecules on Ru, Rh, Ir and NiAl, derived from measurements (three are those of functionals that match molecular beams, one of them RPBE), the mean absolute error was 0.41 eV (46% of the mean size) in rev-vdW-DF2, 0.50 (55%) in r²SCAN+rVV10, 0.35 (39%) in optB88-vdW and 0.16 (18%) in RPBE. On average rev-vdW-DF2 put the 7 from the gas 0.56 eV (77%) too low, the 5 splittings on the surface 0.29 eV (31%) too low and the 3 recombinations 0.28 eV (22%) too high. In rev-vdW-DF2, 29 differences between them of over 0.2 eV (0.87 on average) were 58% off, and 86% had the right sign. So rev-vdW-DF2 missed our pass mark (0.2 eV and 25%, with differences under 50% off and 85% right in sign). RPBE met it. Trends between faces are barely tested. No measured case had a halogen, a precursor or a large ligand, or was on Mo or a silicide.", "In all 26 whole reactions that were checked against tabulated enthalpies (of metal halides, carbonyls and RuO₄), all four methods put the way from the gaseous precursor to the film too far uphill, by a mean 1.6 to 1.9 eV a molecule (47% to 57% of the mean size). Their spread doesn't show this error, and how it's shared among the steps is unknown.", "That check is of clean faces. Among spectators only two values were checked, water's binding among O on Ru and CO's barrier to burning among O on Rh (with 0.44 of a layer, against the measured 0.5), and the mean absolute error was 0.18 eV (20% of the mean size) in rev-vdW-DF2, 0.33 (37%) in r²SCAN+rVV10, 0.18 (21%) in optB88-vdW and 0.27 (30%) in RPBE. These are too few for a pass.", "A lower arrangement may exist. A fragment that is no step's reactant has seldom had such a start.", "Of 161 random states and tops on covered faces, a search twice as long from another seed found one lower by over 0.1 eV for 29 (18%), by 1.12 eV at most, and only a higher one for 25. It found one for 1 of the 2 that had none.", "In 14 random cases with no spin in the narrower cells, VASP's r²SCAN+rVV10 gave the saddles' heights over their two ends within 0.008 eV of this program's on average (1.0% of their mean size), and 0.04 eV at worst."], "outcome": "The top is a saddle that was converged on DFT's forces, with a negative curvature along its mode. DFT relaxations from its two sides gave the structures before and after it. Those could stop at 0.05 eV/Å, so either may be a shelf and no true minimum. It's the highest point of a path of several stages, not all of which DFT followed. The reactants are still whole on both sides of this saddle, so it only changes how they're bound. A further search went on from there towards the products, and its top lies 0.35 eV lower in rev-vdW-DF2.", "top_above_the_reactants_eV": {"covered": {"rev-vdW-DF2": 0.58, "r²SCAN+rVV10": 0.56, "optB88-vdW": 0.66, "RPBE": 0.92, "range": "0.36 eV, 53% of their mean size (0.10 eV without RPBE)"}, "clean": {"rev-vdW-DF2": 0.65, "r²SCAN+rVV10": 0.64, "optB88-vdW": 0.62, "RPBE": 0.79}}, "top_above_the_products_eV": {"covered": {"rev-vdW-DF2": 1.63, "r²SCAN+rVV10": 1.68, "optB88-vdW": 1.69, "RPBE": 1.92, "range": "0.29 eV, 17% of their mean size (0.06 eV without RPBE)"}}, "reaction_energy_eV": {"covered": {"rev-vdW-DF2": -1.05, "r²SCAN+rVV10": -1.11, "optB88-vdW": -1.03, "RPBE": -1.0, "range": "0.11 eV, 11% of their mean size (0.08 eV without RPBE)", "signs": "agree"}}, "rise_of_the_top_from_the_clean_face_eV": {"rev-vdW-DF2": -0.56, "r²SCAN+rVV10": -0.48, "optB88-vdW": -0.53, "RPBE": -0.68, "range": "0.20 eV, 36% of their mean size (0.08 eV without RPBE)", "signs": "agree"}, "rates": {"about": "By transition-state theory, at kT/h over the highest in free energy of the top and the two sides, with no tunnelling, diffusion or count of equivalent paths. Where two fragments meet, a constant is per site, and is to be multiplied by both coverages. The adsorbate's atoms vibrate harmonically on a rigid slab, with imaginary modes and those under 50 cm⁻¹ raised to that, which understates the entropy of what is loosely bound. They leave out the layer's own vibrations and the entropy of its arrangements.", "°C": [200, 300, 400], "forward": {"rev-vdW-DF2_zero_point_change_to_the_top_eV": -0.01, "rev-vdW-DF2_prefactor_over_the_top_at_300_°C_per_s": "1.4e+12", "log10_rate_constant_per_s": {"rev-vdW-DF2": [6.1, 7.2, 7.9], "r²SCAN+rVV10": [6.3, 7.3, 8.0], "optB88-vdW": [5.3, 6.5, 7.3], "RPBE": [2.4, 4.1, 5.3], "range": [3.9, 3.2, 2.7], "range_without_RPBE": [1.0, 0.8, 0.7]}}, "backward": {"rev-vdW-DF2_zero_point_change_to_the_top_eV": -0.01, "rev-vdW-DF2_prefactor_over_the_top_at_300_°C_per_s": "2.5e+12", "log10_rate_constant_per_s": {"rev-vdW-DF2": [-4.8, -1.8, 0.3], "r²SCAN+rVV10": [-5.3, -2.2, 0.0], "optB88-vdW": [-5.5, -2.3, -0.1], "RPBE": [-8.0, -4.4, -1.9], "range": [3.2, 2.6, 2.2], "range_without_RPBE": [0.7, 0.5, 0.4]}}}, "in_rev-vdW-DF2": {"apart": {"MoO2F*": "Mo to 5 Mo; O to 1 Mo (×2); Mo to a spectator's C", "MoO2*": "Mo to 5 Mo; O to 1 Mo (×2); Mo to a spectator's C", "F*": "F to 1 Mo"}, "along_the_path": {"before": {"eV_against_the_top_on_the_structures_mesh": -0.26, "parting_Mo1–F2_Å": 1.9, "bonded": "Mo to 5 Mo; O to 2 Mo; O to 1 Mo; Mo to a spectator's C"}, "top": {"eV_against_the_top_on_the_structures_mesh": 0.0, "parting_Mo1–F2_Å": 1.95, "bonded": "Mo to 5 Mo; O to 3 Mo; O to 1 Mo; Mo to a spectator's C"}, "after": {"eV_against_the_top_on_the_structures_mesh": -0.36, "parting_Mo1–F2_Å": 2.28, "bonded": "Mo to 5 Mo; F to 1 Mo; O to 3 Mo; O to 1 Mo; Mo to a spectator's C"}}, "at_the_top": {"bonds_to_the_slab_Å": {"Mo1–Mo(s)": [2.55, 2.73, 2.96, 2.96, 2.96], "O3–Mo(s)": [2.01, 2.13, 2.33], "O4–Mo(s)": [1.83]}, "own_bonds_Å": {"Mo1–F2": 1.95, "Mo1–O3": 2.14, "Mo1–O4": 1.99}, "bader_charge_e": -1.23, "bader_charges_e": {"Mo1": 1.43, "F2": -0.65, "O3": -1.07, "O4": -0.94}, "work_function_eV": {"the_layer_alone": 5.01, "with_it": 5.58}, "wavenumbers_cm-1": "81i 128 182 191 211 240 304 389 420 480 542 636", "to_the_nearest_spectators_Å": ["Mo1–C(l) 2.07", "O3–C(l) 2.75", "O3–C(l) 3.27"], "structure_Å": "Mo1 0.00 0.00 0.85; F2 0.73 1.41 1.99; O3 -1.17 1.72 0.33; O4 1.39 -1.17 1.67; Mo(s) -0.15 -2.20 -1.12; Mo(s) -1.75 0.37 -1.21; Mo(s) 0.35 2.48 -0.73; Mo(s) 2.37 -1.66 0.20; Mo(s) 1.19 0.16 -1.40; Mo(s) -2.22 3.08 -1.25; C(l) -1.52 -1.22 0.17; C(l) -3.49 1.48 -1.13; C(l) -0.31 4.06 -1.79"}}, "doubts": ["Some of these results are doubtful; see the notes after them."], "notes_on_the_results": {"doubts": ["MoO2F*, with the layer, moves an atom of the slab by about 1.72 Å, so it doesn't simply lie on the face as that was cut.", "MoO2*, with the layer, moves an atom of the slab by about 1.71 Å, so it doesn't simply lie on the face as that was cut.", "F*, with the layer, moves an atom of the slab by about 1.71 Å, so it doesn't simply lie on the face as that was cut.", "The top, with the layer, moves an atom of the slab by about 1.78 Å, so it doesn't simply lie on the face as that was cut."]}, "run_times": ["a search for a fragment's layers with the learned potential PET-MAD (82 atoms): 2,179 s on 16 vCPUs (AMD EPYC).", "anneals by molecular dynamics, and relaxations with a learned potential, and not DFT (72 atoms): 104 s on one shared H100.", "relaxations with a learned potential, and not DFT (72 atoms): 1 s on one shared H100.", "rev-vdW-DF2 relaxation of a slab in our DFT code, 5 runs (72 atoms): 50 to 130 s each on 16 vCPUs (AMD EPYC).", "rev-vdW-DF2 single point on a slab in our DFT code, with a search for lower electronic states, 4 runs (72 to 76 atoms): 24 to 446 s each on 16 vCPUs (AMD EPYC, Intel Xeon).", "a search for a fragment's poses with the learned potential PET-MAD (68 atoms): 347 s on 16 vCPUs (AMD EPYC).", "a search for a step's saddles with the learned potential PET-MAD, 3 runs (68 to 76 atoms): 940 to 1,325 s each on 16 vCPUs (AMD EPYC, Intel Xeon).", "a search for a fragment's poses among spectators with the learned potential PET-MAD (76 atoms): 342 s on 16 vCPUs (Intel Xeon).", "rev-vdW-DF2 search for a saddle and its ends in our DFT code, with the learned potential PET-MAD choosing the steps, 2 runs (76 atoms): 1,236 to 1,479 s each on 16 vCPUs (AMD EPYC, Intel Xeon).", "r²SCAN+rVV10 single point on a slab in our DFT code, with a search for lower electronic states, 2 runs (72 to 76 atoms): 202 to 891 s each on 16 vCPUs (AMD EPYC, Intel Xeon).", "optB88-vdW single point on a slab in our DFT code, with a search for lower electronic states, 2 runs (72 to 76 atoms): 69 to 81 s each on 16 vCPUs (Intel Xeon).", "RPBE single point on a slab in our DFT code, with a search for lower electronic states, 2 runs (72 to 76 atoms): 48 to 175 s each on 16 vCPUs (AMD EPYC, Intel Xeon).", "rev-vdW-DF2 force constants of an adsorbate by finite differences in our DFT code (76 atoms): 479 s on 16 vCPUs (AMD EPYC)."]}